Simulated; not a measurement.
{"formula": "CuAl2Cr3Se8", "space_group": "R3m", "property": "band gap and magnetic moments under pressure", "method": {"name": "r²SCAN, from cells of slightly less and more volume with the shape and atoms relaxed, at 0 K", "program": "dft", "known_error": "In our tests of r²SCAN on nine mostly stiff crystals without moments, the gap's dE/d ln V was on average 1.0 eV from the measured one and its dE/dP 7 meV per GPa, though a soft crystal's error per GPa can be many times that, and those tests say nothing of a magnet's slopes."}, "notes": ["The remaining notes are on the crystal's structure and ground state.", "r²SCAN can choose the wrong magnetic order, or give one to a crystal that really has none."], "caution": "Some of these results are doubtful; see the notes after them.", "structure": {"cell": {"a": 7.423, "c": 18.18}, "sites": [["Cu", "3a", 0, 0, 0], ["Al", "3a", 0, 0, 0.2502], ["Al", "3a", 0, 0, 0.6331], ["Cr", "9b", 0.1715, 0.8285, 0.4578], ["Se", "3a", 0, 0, 0.383], ["Se", "3a", 0, 0, 0.8677], ["Se", "9b", 0.1576, 0.8424, 0.7124], ["Se", "9b", 0.178, 0.822, 0.2069]], "relaxed_in": "r²SCAN", "starting_structure": "a calculated one, made by putting other elements into a structure from the Materials Project or the Crystallography Open Database and relaxing it with the learned potential PET-OMat"}, "values": {"gap_slope_with_pressure_meV_per_GPa": 11.8, "gap_slope_with_log_volume_eV": -0.93, "least_direct_gap_slope_with_log_volume_eV": null, "log_moment_slope_with_log_volume": 0.5, "hydrostatic_bulk_modulus_GPa": 79.2}, "ground_state": {"method": "r²SCAN", "program": "dft", "energy_above_hull_meV_per_atom": 7, "band_gap_eV": 0.97, "magnetic_order": "antiferromagnetic"}, "notes_on_the_results": {"notes": ["With 2% less and more volume (steps of 0.02 in ln V), and the shape and atoms relaxed, in the same magnetic order, the pressure changes by +1.66 and −1.51 GPa, which is a bulk modulus of 79.2 GPa. Each 1% of volume changes a by 0.34% and c by 0.32%.", "The r²SCAN gap changes by +18 meV when squeezed and by −19 meV when stretched, so dE/d ln V is −0.93 eV and dE/dP is 11.8 meV per GPa.", "The least direct gap changes by −24 meV when squeezed and by +16 meV when stretched. Those make no single slope. The squeezed side alone gives a dE/d ln V of 1.20 eV and the stretched side 0.80, and neither counts as a result.", "The integral of the spin density's size, which is 0.78 μB per atom, changes by −0.99% when squeezed and by +1.01% when stretched, so d ln m/d ln V is 0.50.", "A slope of under 1 eV in the volume is within the method's error, so even its sign is unsure.", "The remaining notes are on the crystal's structure and ground state.", "Without a U, the gap in r²SCAN of a compound with moments on an open d shell can be several times too narrow."]}, "run_times": {"this_property": ["r²SCAN relaxation in a fixed cell, 5 runs (28 atoms, 64 k-points, spin-polarised): from 32 s (1 step) to 70 s (4 steps) on 16 vCPUs (AMD EPYC), summing to 4.4 min.", "r²SCAN single point with band energies, 3 runs (28 atoms, 64 k-points, bands at 8 k-points, spin-polarised): 27 to 31 s each on 16 vCPUs (AMD EPYC), summing to 85 s.", "Together these used 94 vCPU-minutes."]}}